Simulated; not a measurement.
{"formula": "Ni5SiS2", "space_group": "I4/mmm", "property": "electric field gradients and quadrupole couplings", "method": {"name": "r²SCAN+rVV10", "program": "our DFT code", "known_error": "In our tests on 74 crystals, none a known magnet or with a U, 83 quadrupole couplings lay typically 10% from the measured ones, but small ones can be far off, and in four salts with nearly degenerate d orbitals Fe's Mössbauer splittings were mostly 1.6 to 3 times too large."}, "notes": ["The gradients are for atoms at rest. Vzz is the tensor's principal value of largest size. A coupling is the size of eQVzz/h, for the isotope's tabulated quadrupole moment Q (Stone, IAEA, INDC(NDS)-0833, 2021). A site's number counts its element's sites in the structure's order.", "The gradients are those of the magnetic state, whose order, uneven filling of the orbitals or slight distortion can give a site a gradient or an asymmetry that the structure's symmetry forbids. Where it makes a site's atoms differ, the largest is given. An NQR line leaves out the hyperfine field of that order, which would split it."], "caution": "Some of these results are doubtful; see the notes after them.", "structure": {"cell": {"a": 3.501, "c": 17.006}, "sites": [["Ni", "2a", 0, 0, 0], ["Ni", "8g", 0, 0.5, 0.1002], ["Si", "2b", 0, 0, 0.5], ["S", "4e", 0, 0, 0.1779]], "relaxed_in": "r²SCAN+rVV10", "starting_structure": "a guess, made by putting other elements into a known structure and scaling its cell"}, "values": {"sites": {"Ni1": {"Vzz_1e21_V_per_m2": -2.51, "asymmetry": 0.0, "isotope": "61Ni", "quadrupole_coupling_size_MHz": 9.84, "highest_NQR_line_MHz": 4.92}, "Ni2": {"Vzz_1e21_V_per_m2": 1.39, "asymmetry": 0.14, "isotope": "61Ni", "quadrupole_coupling_size_MHz": 5.46, "highest_NQR_line_MHz": 2.74}, "Si": {"Vzz_1e21_V_per_m2": -0.47, "asymmetry": 0.0}, "S": {"Vzz_1e21_V_per_m2": -2.37, "asymmetry": 0.0, "Vzz_axis": "along c", "isotope": "33S", "quadrupole_coupling_size_MHz": 3.97, "highest_NQR_line_MHz": 1.99}}}, "ground_state": {"method": "r²SCAN+rVV10", "program": "our DFT code", "energy_above_hull_meV_per_atom": 7, "magnetic_order": "antiferromagnetic", "kind_of_order_is_decided_in_this_method": false}, "notes_on_the_results": {"notes": ["By Löwdin's projections, S's p orbital along the axis of Vzz holds 1.55 electrons, and the two across it 1.49 each on average. These counts move charge from anions to cations, so they compare only between sites with like neighbours, and to about 0.03 electron. In our tests an imbalance of under 0.2 electron followed the gradient poorly.", "The gradient at Ni1 and Ni2 is less sure than the known error says. In our repeats of gradients over 0.3 × 10²¹ V/m² that passed our other checks, our DFT code's and VASP's sizes differed by over a quarter at 17 of 48 sites of Ni and 12 of 44 of Ir, against 4% of all others.", "At Ni1, Ni2 and Si, a coarser mesh of k-points may change the gradient by up to a quarter, or by 0.04 × 10²¹ V/m² where it is small.", "The remaining notes are on the crystal's structure and ground state.", "The magnetic order is undecided, since the lowest states are too close to rank with confidence. DFT often gives a metal weak moments that the real one lacks, so this one's may not be real."]}, "run_times": {"this_property": ["Our DFT code, r²SCAN+rVV10 single point with electric field gradients, 2 runs (8 atoms, spin-polarised): 56 s (1,944 k-points) and 2.5 min (3,888 k-points) on 16 vCPUs (AMD EPYC).", "Our DFT code, r²SCAN+rVV10 single point (8 atoms, 800 k-points, spin-polarised): 44 s on 16 vCPUs (AMD EPYC).", "Together these used 66 vCPU-minutes."]}}